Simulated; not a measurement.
{"formula": "KLiSn2Cl6", "space_group": "P1", "property": "spin–orbit splittings at the band edges", "method": {"name": "r²SCAN with spin–orbit coupling", "program": "dft", "known_error": "In our tests on 11 semiconductors with no atom heavier than tellurium, r²SCAN's split-off energies were typically 5% under the measured ones (in Carrier and Wei, arXiv:cond-mat/0403409), while its gaps are usually too narrow, and its spin splittings have had only one test against measurement (Sakano et al., arXiv:1205.3005)."}, "notes": ["The bands, and so the gap, were made self-consistent with spin–orbit coupling, with no atom moved.", "Coordinates of k are in the reciprocal axes of the conventional cell.", "The remaining notes are on the crystal's structure and ground state.", "The gap of a halide in r²SCAN+rVV10 is typically 25 to 35% too narrow, by our tests."], "caution": "The crystal's structure or ground state is in some doubt; see the notes after the results.", "structure": {"cell": {"a": 6.697, "b": 6.743, "c": 7.599, "alpha": 70.29, "beta": 71.36, "gamma": 64.98}, "sites": [["K", "1a", 0, 0, 0], ["Li", "1a", 0.5147, 0.4331, 0.5368], ["Sn", "1a", 0.1615, 0.2982, 0.2966], ["Sn", "1a", 0.7052, 0.8227, 0.6962], ["Cl", "1a", 0.2423, 0.6229, 0.3212], ["Cl", "1a", 0.4202, 0.1577, 0.8458], ["Cl", "1a", 0.3637, 0.7529, 0.6885], ["Cl", "1a", 0.6789, 0.1064, 0.373], ["Cl", "1a", 0.8434, 0.5844, 0.1308], ["Cl", "1a", 0.8862, 0.322, 0.6199]], "relaxed_in": "r²SCAN+rVV10", "starting_structure": "a calculated one from the Alexandria database"}, "values": {"r²SCAN_gap_without_the_coupling_eV": 3.46, "r²SCAN_gap_with_the_coupling_eV": 3.42, "valence_top_at": "near k = (0.48, 0.48, −0.02)", "conduction_bottom_at": "near k = (0.51, 0.51, 0.07)", "valence_spin_splitting_meV": 4, "valence_spin_splitting_coefficient_α_eV_Å": 0.11, "conduction_spin_splitting_meV": 21, "conduction_spin_splitting_coefficient_α_eV_Å": 0.19}, "ground_state": {"method": "r²SCAN+rVV10", "program": "dft", "energy_above_hull_meV_per_atom": 51, "magnetic_order": "none"}, "notes_on_the_results": {"notes": ["Without the coupling, neither edge is a threefold level that lies clear of the other bands, so no split-off energy is given.", "Spins at the valence edge: the band's two branches lie 4.4 meV apart. The edge lies 0.025 Å⁻¹ from the zone-boundary point k = (0.5, 0.5, 0), where time reversal makes them meet, and under 1 meV higher than the band there. Near that point they part by 2αk, with a linear coefficient α of 0.11 eV Å roughly along [1 0 3], under 0.05 roughly along [3 2 −2], and next to nothing at right angles to both. The spins keep mostly to one axis, roughly along [1 1 −1]. Their component along it makes up 90% of their squared length, with each direction of k weighted by its splitting squared. Rashba's pattern makes up 77% of the spins' squared length, with the same weights.", "Spins at the conduction edge: the band's two branches lie 21 meV apart. The edge lies 0.062 Å⁻¹ from the zone-boundary point k = (0.5, 0.5, 0), where time reversal makes them meet, and 5.6 meV lower than the band there. Near that point they part by 2αk, with a linear coefficient α of 0.19 eV Å roughly along [0 1 3], 0.12 roughly along [2 3 −2], and 0.07 at right angles to both. The spins point towards the point or away from it, in a radial pattern, one way where k lies along [3 2 0] and the other way where it lies across that. Their component along any one axis makes up at most 63% of their squared length, with each direction of k weighted by its splitting squared. Rashba's pattern makes up 4% of the spins' squared length, with the same weights.", "The remaining notes are on the crystal's structure and ground state.", "The crystal's relaxation moved far from the starting structure."]}, "run_times": {"this_property": ["r²SCAN single point (10 atoms, 48 k-points): 13 s on 4 vCPUs (Intel Xeon).", "r²SCAN single point (10 atoms, 150 k-points): 21 s on 16 vCPUs (Intel Xeon).", "r²SCAN single point with band energies (10 atoms, 48 k-points, bands at 124 k-points): 10 s on 16 vCPUs (Intel Xeon).", "r²SCAN single point with band energies, 2 runs (10 atoms, 48 k-points): 18 s (bands at 24 k-points) and 19 s (bands at 15 k-points) on 4 vCPUs (Intel Xeon).", "r²SCAN+SOC single point with band energies (10 atoms, 48 k-points, with a search for the band edges over many further k-points): 67 s on 16 vCPUs (Intel Xeon).", "Together these used 29 vCPU-minutes."]}}